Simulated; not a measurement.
{"formula": "NiSi2", "space_group": "Fm-3m", "property": "dilute substitutional solute", "of": {"solute": "P"}, "method": {"name": "r²SCAN supercell, relaxed in a fixed cell and corrected for its strain", "program": "dft", "known_error": "In pure non-magnetic metals, plain r²SCAN missed 22 measured heats of solution by 0.13 eV on average and up to 0.5, 32 changes of volume by 0.6 Å³ and up to 3.8, with transition metals' the worst, and 18 bindings with a vacancy by 0.07 eV and up to 0.2, and all three heats at saturation were 0.3 to 0.7 eV too high; no compound was checked."}, "notes": ["One atom of P took the place of one of Si or Ni in a supercell of 48 atoms that repeats every 9.3 Å, and the atoms were relaxed in the fixed cell. Each of two unlike sites was calculated.", "No site between the atoms was calculated. Each relaxation kept its starting symmetry, so a lower form with less would have been missed. Zero-point motion and the entropy of vibrations are left out."], "structure": {"cell": {"a": 5.384}, "sites": [["Ni", "4a", 0, 0, 0], ["Si", "8c", 0.25, 0.25, 0.25]], "relaxed_in": "r²SCAN", "starting_structure": "a measured one from the Crystallography Open Database"}, "values": {"replaces": "Si", "heat_of_solution_from_its_element_eV": 0.52, "chemical_potential_of_the_replaced_atom_for_that_heat_from_its_element_eV": -0.1, "heat_of_solution_at_saturation_eV": 0.83, "change_of_volume_Å3_per_solute_atom": 2.0, "strongest_binding_with_a_neighbouring_vacancy_that_is_not_rare_at_that_chemical_potential_eV": 0.23, "that_vacancy_is_of": "Si"}, "ground_state": {"method": "r²SCAN", "program": "dft", "energy_above_hull_meV_per_atom": 0, "magnetic_order": "none"}, "notes_on_the_results": {"notes": ["Its heat of solution on Si is 0.52 eV, counted from black P (space group Cmce; measured enthalpies usually start from red P or else from white P, which lies higher). That is for the growth of the host that favours the solute most, with a chemical potential, counted from the element at 0 K, of −0.10 eV for Si, in equilibrium with solid NiSi from the Materials Project. It would be 2.60 eV on Ni, in the growth that favours each. So those differences aren't site preferences. In a growth in which the host is poorest in Si, the P prefers the site of Si to that of Ni by 2.29 eV. In a growth in which the host is poorest in Ni, the P prefers the site of Si to that of Ni by 1.98 eV. At saturation the heat on Si is 0.83 eV, with chemical potentials, counted from the elements at 0 K, of −0.31 eV for P and −0.10 eV for Si, in equilibrium with solid NiSi from the Materials Project and solid NiSi₃P₄ from the Materials Project. The higher that is, the less dissolves.", "Relaxing moves the nearest atoms: 4 Ni by 0.01 Å outwards on average; 6 Si by 0.03 Å outwards on average. By the cell's stress and the host's bulk modulus, each atom of P would swell the crystal by 2.0 Å³, or 15% of a mean atom's volume. No moment was put on the solute.", "Its binding energy with a vacancy of Si at 2.69 Å is 0.23 eV, so they attract. There the P, which is on Si, moves 0.12 Å towards the empty site. With other neighbours it is 0.16 eV for Ni at 2.33 Å. Each is counted from the solute and the vacancy in cells of their own, with every cell corrected for its strain. A lone vacancy takes 0.14 eV on Si and 1.73 eV on Ni, in the growth for which the heat of solution is given. A kind that takes over 0.3 eV more than the cheapest is rare, and its binding doesn't count."]}, "run_times": {"this_property": ["Choice of a supercell: 4 s on 16 vCPUs (AMD EPYC).", "r²SCAN single point, 3 runs (3 atoms, 5,488 k-points): 6 to 7 s each on 4 vCPUs, summing to 19 s.", "r²SCAN single point, 12 runs: from 15 s (48 atoms, 3×3×3 k-mesh, spin-polarised) to 2.0 min (47 atoms, 7×7×7 k-mesh) on 16 vCPUs (AMD EPYC), summing to 7.5 min.", "r²SCAN relaxation in a fixed cell, 12 runs (3×3×3 k-mesh): from 10 s to 33 s (both of those: 47 atoms, 5 steps) on 16 vCPUs (AMD EPYC), summing to 3.7 min.", "Together these used 3.0 vCPU-hours.", "Its runs, timed or not, include those on the perfect crystal, but not any shared ones behind its elements' energies and its competing phases."]}}